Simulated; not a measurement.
{"formula": "Ba6RhSn2", "space_group": "P2_1/c", "property": "Mössbauer parameters", "of": {"nucleus": "119Sn"}, "method": {"name": "r²SCAN", "program": "dft", "known_error": "In our tests its isomer shifts missed 27 measured ones by 0.12 mm/s on average, and its splittings were typically a quarter off, and too large for tin(II)."}, "notes": ["The parameters are for atoms at rest. Velocities are for the γ ray of 23.87 keV. The splitting has the sign of eQVzz, for the excited level's tabulated quadrupole moment Q of −132 mb (Stone, IAEA, INDC(NDS)-0833, 2021).", "The hyperfine field rests on the calculated magnetic order, leaves out its orbital and dipolar parts, and isn't given as a value. At Sb in Pd₂MnSb it was 15% too large (Phys. Rev. C 13, OSTI 7362589).", "The isomer shift is against CaSnO₃ or SnO₂, from the density at the nucleus by a straight line that is fitted to the measured shifts of 27 sites. How well it ranks similar crystals hasn't been tested.", "Spin–orbit coupling is left out, which can move the gradients at and beside Sn. In our tests it moved some heavy elements' by next to nothing, and Bi's in Bi₂Se₃ by over half.", "The gradients are those of the magnetic state, whose order, uneven filling of the orbitals or slight distortion can give a site a gradient or an asymmetry that the structure's symmetry forbids.", "The remaining notes are on the crystal's structure and ground state.", "r²SCAN can give a metal moments that are too large, or that the real one lacks, and can choose the wrong order."], "caution": "The crystal's structure or ground state is in some doubt; see the notes after the results.", "structure": {"cell": {"a": 8.038, "b": 8.763, "c": 13.989, "beta": 124.6}, "sites": [["Ba", "4e", 0.1498, 0.0285, 0.2479], ["Ba", "4e", 0.2311, 0.6989, 0.0532], ["Ba", "4e", 0.3567, 0.1772, 0.0514], ["Rh", "2a", 0, 0, 0], ["Sn", "4e", 0.2724, 0.083, 0.7493]], "relaxed_in": "r²SCAN", "starting_structure": "a calculated one from the Alexandria database"}, "values": {"sites": {"Sn": {"isomer_shift_mm_per_s": 2.0, "quadrupole_splitting_mm_per_s": -0.39, "Vzz_1e21_V_per_m2": 4.41, "asymmetry": 0.69, "Vzz_axis": "at 88° to its shortest bond (to Ba)", "contact_hyperfine_field_T": null}}}, "ground_state": {"method": "r²SCAN", "program": "dft", "energy_above_hull_meV_per_atom": 33, "magnetic_order": "ferromagnetic", "kind_of_order_is_decided_in_this_method": false}, "notes_on_the_results": {"notes": ["At Sn the calculation gives a contact hyperfine field of +1.0 T, counted as positive along the crystal's net spin moment.", "By Löwdin's projections, Sn's valence shell holds 1.44 s and 3.26 p electrons, of which the p orbital along the axis of Vzz holds 1.07 electrons, and the two across it 1.10 each on average. These counts move charge from anions to cations, so they compare only between sites with like neighbours, and to about 0.03 electron. In our tests an imbalance of under 0.2 electron followed the gradient poorly. In a few test crystals an s electron was worth about +3.6 mm/s of shift, and a p electron −0.4.", "The remaining notes are on the crystal's structure and ground state.", "The magnetic order is undecided, since a rougher run with opposed spins, which are slight within the atomic spheres, ended near or below parallel spins and wasn't followed up."]}, "run_times": {"this_property": ["r²SCAN single point with electric field gradients, 2 runs (18 atoms, spin-polarised): 48 s (120 k-points) and 6.7 min (252 k-points) on 16 vCPUs.", "r²SCAN single point (18 atoms, 120 k-points, spin-polarised): 2.2 min on 16 vCPUs (Intel Xeon).", "Together these used 2.6 vCPU-hours."]}}